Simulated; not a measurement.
{"formula": "HoPaN2Se", "space_group": "I4mm", "property": "electric field gradients and quadrupole couplings", "method": {"name": "r²SCAN", "program": "our DFT code", "known_error": "In our tests on 74 crystals, 83 quadrupole couplings of various elements lay typically 10% from the measured ones, and within 25% four times in five, though small ones can be far off."}, "notes": ["The gradients are for atoms at rest. Vzz is the tensor's principal value of largest size. A coupling is the size of eQVzz/h, for the isotope's tabulated quadrupole moment Q (Stone, IAEA, INDC(NDS)-0833, 2021). The gradients are calculated with harder PAW data than usual, which can change the gradients at elements other than Pa by about a tenth.", "Spin–orbit coupling is left out, which can move the gradients at and beside Pa. In our tests it moved some heavy elements' by next to nothing, and Bi's in Bi₂Se₃ by over half.", "Any hyperfine field from the 4f moments of Ho is left out.", "The remaining notes are on the crystal's structure and ground state.", "Few compounds of Pa have been made, so a missing competing phase is likelier than usual.", "Ho is calculated as trivalent, with its 4f electrons held in the core, so their moment and levels are left out. Its PAW file is pslibrary's, regenerated with an added f projector that was set by agreement with VASP.", "The gap in r²SCAN is typically 20 to 30% too narrow, by our tests.", "With spin–orbit coupling a gap in r²SCAN is usually too narrow, so it needn't be nearer the real one than the gap without.", "The ground state's values with spin–orbit coupling are our DFT code's without it, plus the changes that VASP finds in r²SCAN, since our DFT code can't add it with our PAW files that hold 4f electrons in the core."], "caution": "The crystal's structure or ground state is in some doubt; see the notes after the results.", "values": {"sites": {"Ho": {"Vzz_1e21_V_per_m2": null}, "Pa": {"Vzz_1e21_V_per_m2": 51.9, "asymmetry": 0.0, "Vzz_axis": "along c"}, "N": {"Vzz_1e21_V_per_m2": 1.19, "asymmetry": 0.61, "isotope": "14N", "quadrupole_coupling_size_MHz": 0.587, "highest_NQR_line_MHz": 0.53}, "Se": {"Vzz_1e21_V_per_m2": -3.46, "asymmetry": 0.0}}}, "structure": {"cell": {"a": 3.878, "c": 12.096}, "sites": [["Ho", "2a", 0, 0, 0], ["Pa", "2a", 0, 0, 0.3206], ["N", "4b", 0, 0.5, 0.4016], ["Se", "2a", 0, 0, 0.6571]], "relaxed_in": "r²SCAN", "starting_structure": "a calculated one from the Alexandria database"}, "ground_state": {"method": "r²SCAN", "program": "our DFT code", "energy_above_hull_meV_per_atom": 0, "magnetic_order_without_4f_moments": "none"}, "notes_on_the_results": {"notes": ["In 10²¹ V/m², Vzz comes out as +14.8 (asymmetry 0.00) at Ho. That isn't given as a value, since the 4f electrons are frozen as a round shell, which leaves out their own gradient.", "The remaining notes are on the crystal's structure and ground state.", "The ground state's band edges weren't searched for again with spin–orbit coupling, so its gap with that may be too wide."]}, "run_times": {"this_property": ["Our DFT code, r²SCAN single point with electric field gradients (5 atoms, 400 k-points, 800 eV cutoff): 47 s on 4 vCPUs (Intel Xeon)."]}}